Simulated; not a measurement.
{"formula": "Nb2AlC", "space_group": "P6_3/mmc", "property": "relaxed structure and ground state", "method": {"name": "r²SCAN", "program": "VASP 6.6.1", "in_general": "The crystal is relaxed with density functional theory in VASP, a plane-wave PAW code, using r²SCAN, a meta-GGA functional, with spin. DFT starts from a learned potential's guess (PET-MAD or PET-OMat) where that lies near the starting structure, and from the starting structure too where the guess goes far. A few collinear magnetic orders are tried wherever a moment survives, and the relaxation keeps the starting symmetry unless such an order lowers it. All this is at 0 K, for perfectly ordered crystals, without zero-point energy, spin–orbit coupling, a Hubbard U or long-range dispersion forces. VASP gives the energies, forces and stresses, and our own optimiser moves the atoms and the cell, with the stress corrected for the finite cutoff."}, "structure": {"cell": {"a": 3.104, "c": 13.938}, "sites": [["Nb", "4f", "1/3", "2/3", 0.5896], ["Al", "2c", "1/3", "2/3", 0.25], ["C", "2a", 0, 0, 0]], "relaxed_in": "r²SCAN", "starting_structure": "a calculated one from the Materials Project", "before_relaxation": {"space_group": "P6_3/mmc", "cell": {"a": 3.123, "c": 13.938}, "sites": [["Nb", "4f", "1/3", "2/3", 0.5897], ["Al", "2c", "1/3", "2/3", 0.25], ["C", "2a", 0, 0, 0]]}}, "values": {"volume_Å3_per_atom": 14.54, "density_g_per_cm3": 6.42, "formation_energy_eV_per_atom": -0.599, "cohesive_energy_eV_per_atom": 6.61, "band_gap_eV": 0.0, "magnetic_order": "none"}, "notes_on_the_results": {"notes": ["Relaxed Nb₂AlC: space group P6_3/mmc, 8 atoms in the primitive cell, 14.54 Å³ per atom, 6.42 g/cm³", "Neighbours: Nb has 3 C at 2.18 Å, 3 Al at 2.86 Å and 9 Nb (3 at 3.08 and 6 at 3.10 Å). Al has 6 Nb at 2.86 Å and 6 Al at 3.10 Å [anticuboctahedron]. C has 6 Nb at 2.18 Å [CNb₆ octahedron].", "Formation energy: −0.599 eV per atom, from bcc Nb (space group Im-3m), fcc Al (space group Fm-3m) and graphite (space group P6_3/mmc).", "Magnetism: no moments. No lower state came from starting with parallel spins.", "Band gap (r²SCAN): none, so it is a metal. The density of states at the Fermi level, averaged over about 0.1 eV, is 0.39 per eV per atom."]}, "run_times": {"this_calculation": ["VASP, r²SCAN single point, 4 runs (8 atoms): from 87 s (300 k-points, light settings) to 3.0 min (300 k-points, spin-polarised, light settings) on 4 vCPUs (AMD EPYC), summing to 9.0 min.", "The learned potential PET-OMat, finite-difference Hessian to precondition DFT's relaxation, 2 runs (8 atoms): 12 to 14 s each on 4 vCPUs (AMD EPYC).", "VASP, r²SCAN relaxation (8 atoms, 300 k-points, 3 steps): 6.0 min on 4 vCPUs (AMD EPYC).", "VASP, r²SCAN relaxation (8 atoms, 507 k-points, 3 steps): 3.4 min on 16 vCPUs (AMD EPYC).", "VASP, r²SCAN single point with band energies (8 atoms, 507 k-points, bands at 114 k-points): 6.0 min on 4 vCPUs (AMD EPYC).", "Together these used 2.3 vCPU-hours."]}}